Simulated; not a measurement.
{"formula": "IrPtSn2", "space_group": "P-3m1", "property": "orbital make-up of the electronic states", "method": {"name": "r²SCAN, with Löwdin's projections of the states", "program": "our DFT code", "known_error": "In our tests on 61 crystals, our DFT code and VASP agreed within 0.05 eV on a centre and 1 point on a share nine times in ten, but another choice of orbitals often changes a share by 10 to 60% of itself, and typically moves a centre by 0.1 eV, or by 0.3 for an early metal's d and 0.7 for a metal's p."}, "notes": ["Our DFT code projects the states on free atoms' orbitals, made orthogonal by Löwdin's method, and our own script averages over energy, so counts and shares are approximate.", "A shell's centre is the mean energy of the middle 80% of its filled states, over all its element's atoms, and its marks are the means around their 10% and 90% points. Its count includes its share of the bonds, so a formally empty shell has one too.", "Energies are from the Fermi level, and states are counted down to −12 eV, or −17 for Sn 5s and Sn 5p. A shell may have gaps between its marks, so its centre is a mean and needn't be a level. Weight in a distant band can pull a mark far out, and the centre too.", "Densities of states are of both spins, and are converged to about 5%, except beside narrow peaks and in dips. Those at the Fermi level are averaged over about 0.1 eV, so beside a steep edge they take in its tail.", "The rest of the states lies in shells that aren't named, such as most elements' outer s, or in no orbital, as between the atoms. Most metals' empty p shells aren't projected on, so their neighbours' counts and shares take in part of that weight.", "These states are calculated without spin–orbit coupling, which would split Ir 5d, Pt 5d and Sn 5p."], "values": {"filled_shells": {"Ir 5d": {"electrons_per_atom": 8.2, "centre_eV": -2.72, "lower_mark_eV": -5.3, "upper_mark_eV": -1.1}, "Pt 5d": {"electrons_per_atom": 9.0, "centre_eV": -3.73, "lower_mark_eV": -5.6, "upper_mark_eV": -1.8}, "Sn 5s": {"electrons_per_atom": 1.4, "centre_eV": -7.84, "lower_mark_eV": -10.0, "upper_mark_eV": -2.7}, "Sn 5p": {"electrons_per_atom": 2.5, "centre_eV": -3.85, "lower_mark_eV": -7.2, "upper_mark_eV": -0.9}}, "states_at_the_fermi_level_per_eV_per_atom": 0.37, "mean_states_per_eV_per_atom_in_ranges_from_the_fermi_level": {"−1.5 to 0 eV": 0.57, "−0.3 to 0 eV": 0.39, "0 to 0.3 eV": 0.38, "0 to 1.5 eV": 0.37}, "shares_at_the_fermi_level_percent": {"Sn 5p": 43, "Ir 5d": 28, "Pt 5d": 14, "Sn 5s": 8, "the rest": 8}, "states_at_the_fermi_level_per_eV_per_atom_of_its_element": {"Ir 5d": 0.42, "Pt 5d": 0.2, "Sn 5s": 0.055, "Sn 5p": 0.32}}, "structure": {"cell": {"a": 4.062, "c": 5.556}, "sites": [["Ir", "1a", 0, 0, 0], ["Pt", "1b", 0, 0, 0.5], ["Sn", "2d", "1/3", "2/3", 0.2408]], "relaxed_in": "r²SCAN", "starting_structure": "a calculated one from the Open Quantum Materials Database"}, "ground_state": {"method": "r²SCAN", "program": "our DFT code", "energy_above_hull_meV_per_atom": 0, "magnetic_order": "none"}, "notes_on_the_results": {"notes": ["Within 1.5 eV of the Fermi level the density of states, per eV and atom and averaged over about 0.1 eV, is highest (1.30) at −1.35 eV. Within 1.5 eV of the Fermi level it is lowest (0.33) at +0.85 eV."]}, "run_times": {"this_property": ["Our DFT code, r²SCAN single point with density of states (4 atoms, 700 k-points, 4,332-point k-mesh for the density of states): 28 s on 4 vCPUs (AMD EPYC)."]}}